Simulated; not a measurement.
{"formula": "Sc2Mg3Cu2", "space_group": "Cmmm", "property": "vacancy", "of": {"defect": "Sc vacancy", "ends_as": "Mg on Sc's site beside a vacancy of Mg", "charge": 0}, "method": {"name": "r²SCAN supercell, relaxed in a fixed cell", "program": "dft", "known_error": "In 25 pure metals the vacancy's energy was 0.3 eV from the measured one on average and up to 1.1 eV off; no alloy or metallic compound was checked, and of magnetic compounds only two oxides, whose O vacancies were 0.3 and 0.9 eV too high."}, "notes": ["It is in a supercell of 63 atoms that repeats every 9.8 Å.", "In the compound the chemical potential of Sc is at most its element's, and wherever it is lower, the vacancy costs less by as much."], "structure": {"cell": {"a": 4.231, "b": 19.991, "c": 3.259}, "sites": [["Sc", "4i", 0, 0.1775, 0], ["Mg", "2a", 0, 0, 0], ["Mg", "4j", 0, 0.4186, 0.5], ["Cu", "4j", 0, 0.2853, 0.5]], "relaxed_in": "r²SCAN", "starting_structure": "a calculated one from the Alexandria database"}, "values": {"formation_energy_with_its_atom_put_in_its_element_eV": 1.33, "the_same_with_no_atom_moved_eV": 2.55, "element_as": "hcp Sc (space group P6_3/mmc, ferromagnetic in r²SCAN, unlike the real metal; the moments lower that metal by about 40 meV per Sc atom)", "change_of_net_moment_muB": 0.0}, "ground_state": {"method": "r²SCAN", "program": "dft", "energy_above_hull_meV_per_atom": 11, "magnetic_order": "none"}, "notes_on_the_results": {"notes": ["Relaxing moves the nearest atoms: 6 Cu by 0.02 Å outwards on average. One Mg atom moves into the empty site and leaves its own, so the defect is an antisite beside a vacancy of Mg. The distances that shorten by 0.4 Å or more, to under 3.6 Å, are 2 Cu–Mg from 5.93 to 2.68 Å, 4 Cu–Mg from 5.05 to 2.73 Å, 2 Mg–Sc from 4.82 to 3.26 Å and 2 Mg–Sc from 6.79 to 3.53 Å.", "A learned potential (PET-OMat) gave DFT its first guess. It also pushed the atoms around this vacancy to look for other minima, and the lowest that it reached in that way led DFT to the same energy as another starting structure. The potential also relaxed nearby atoms of other elements into the empty site. Only its lowest result was a further starting structure for DFT, with one Mg moved in from 3.5 Å away. That led to the lowest form. A form with the site still empty could persist behind a barrier, which wasn't calculated. Such a search can miss a still lower form. Also relaxed: the same site from its first guess, 1.10 eV higher (its largest move is Cu's 0.26 Å and its shortest new contact is Cu–Cu at 2.74 Å)."]}, "run_times": {"this_property": ["The learned potential PET-OMat, relaxations of a supercell with a vacancy (62 atoms, 1 defect position): 35 s on 16 vCPUs (AMD EPYC).", "r²SCAN relaxation in a fixed cell, 2 runs (62 atoms, 16 k-points): 66 s (5 steps) and 74 s (4 steps) on 16 vCPUs (Intel Xeon).", "r²SCAN single point, 6 runs (62 atoms): from 17 s (16 k-points) to 4.8 min (16 k-points, spin-polarised) on 16 vCPUs, summing to 12 min.", "r²SCAN single point, 2 runs (7 atoms): 10 s (144 k-points) and 30 s (1,080 k-points) on 4 vCPUs (Intel Xeon).", "r²SCAN relaxation in a fixed cell, 2 runs (16 k-points): 3.4 min (63 atoms, 4 steps) and 5.2 min (62 atoms, 6 steps) on 4 vCPUs (Intel Xeon).", "r²SCAN single point, 2 runs (62 atoms, 16 k-points, spin-polarised): 3.9 to 5.4 min each on 4 vCPUs.", "r²SCAN single point (62 atoms, 120 k-points): 3.5 min on 16 vCPUs (Intel Xeon).", "Together these used 6.0 vCPU-hours.", "Its runs, timed or not, include those on the perfect crystal, but not any shared ones behind its element's energy.", "Besides those, the learned potential PET-OMat, relaxations with an atom of another element moved into the empty site: 10 min on 16 vCPUs (AMD EPYC), for 64 vacancies at once."]}}